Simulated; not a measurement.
{"formula": "In3Al5O12", "space_group": "Ia-3d", "property": "electric field gradients and quadrupole couplings", "method": {"name": "r²SCAN", "program": "dft", "known_error": "In our tests on 74 crystals, 83 quadrupole couplings of various elements lay typically 10% from the measured ones, and within 25% four times in five, though small ones can be far off."}, "notes": ["The gradients are for atoms at rest. Vzz is the tensor's principal value of largest size. A coupling is the size of eQVzz/h, for the isotope's tabulated quadrupole moment Q (Stone, IAEA, INDC(NDS)-0833, 2021). A site's number counts its element's sites in the structure's order.", "Spin–orbit coupling is left out, which can move the gradients at and beside In. In our tests it moved some heavy elements' by next to nothing, and Bi's in Bi₂Se₃ by over half.", "The remaining notes are on the crystal's structure and ground state.", "The gap in r²SCAN is typically 20 to 30% too narrow, by our tests."], "caution": "Some of these results are doubtful; see the notes after them.", "structure": {"cell": {"a": 11.834}, "sites": [["In", "24c", 0.125, 0, 0.25], ["Al", "16a", 0, 0, 0], ["Al", "24d", 0.375, 0, 0.25], ["O", "96h", 0.0287, 0.0521, 0.6499]], "relaxed_in": "r²SCAN", "starting_structure": "a calculated one from the Alexandria database"}, "values": {"sites": {"In": {"Vzz_1e21_V_per_m2": -7.01, "asymmetry": 0.79, "isotope": "115In", "quadrupole_coupling_size_MHz": 131, "highest_NQR_line_MHz": 20.6}, "Al1": {"Vzz_1e21_V_per_m2": -0.41, "asymmetry": 0.0, "Vzz_axis": "along ⟨111⟩", "isotope": "27Al", "quadrupole_coupling_size_MHz": 1.47, "highest_NQR_line_MHz": 0.441}, "Al2": {"Vzz_1e21_V_per_m2": -1.53, "asymmetry": 0.0, "Vzz_axis": "along ⟨100⟩", "isotope": "27Al", "quadrupole_coupling_size_MHz": 5.44, "highest_NQR_line_MHz": 1.63}, "O": {"Vzz_1e21_V_per_m2": 0.51, "asymmetry": 0.85, "isotope": "17O", "quadrupole_coupling_size_MHz": 0.318, "highest_NQR_line_MHz": 0.086}}}, "ground_state": {"method": "r²SCAN", "program": "dft", "energy_above_hull_meV_per_atom": 48, "magnetic_order": "none"}, "notes_on_the_results": {"notes": ["By Löwdin's projections, Al1's p orbital along the axis of Vzz holds 0.43 electrons, and the two across it 0.42 each on average; Al2's p orbital along the axis of Vzz holds 0.42 electrons, and the two across it 0.39 each on average. These counts move charge from anions to cations, so they compare only between sites with like neighbours, and to about 0.03 electron. In our tests an imbalance of under 0.2 electron followed the gradient poorly.", "Where the asymmetry is near 1, Vzz's sign and axis say little."]}, "run_times": {"this_property": ["r²SCAN single point with electric field gradients (80 atoms, 4×4×4 k-mesh): 17 s on 16 vCPUs (AMD EPYC).", "r²SCAN single point (80 atoms, 4×4×4 k-mesh): 27 s on 16 vCPUs (AMD EPYC).", "Together these used 12 vCPU-minutes."]}}